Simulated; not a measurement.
{"formula": "CoTi3Sn2(PO4)6", "space_group": "P1", "property": "Mössbauer parameters", "of": {"nucleus": "119Sn"}, "method": {"name": "r²SCAN", "program": "dft", "known_error": "In our tests its isomer shifts missed 27 measured ones by 0.12 mm/s on average, and its splittings were typically a quarter off, and too large for tin(II)."}, "notes": ["The parameters are for atoms at rest. Velocities are for the γ ray of 23.87 keV. They are calculated without the U, on the structure and in the magnetic order that r²SCAN+U gave. The splitting has the sign of eQVzz, for the excited level's tabulated quadrupole moment Q of −132 mb (Stone, IAEA, INDC(NDS)-0833, 2021). A site's number counts its element's sites in the structure's order.", "The hyperfine field rests on the calculated magnetic order, leaves out its orbital and dipolar parts, and isn't given as a value. At Sb in Pd₂MnSb it was 15% too large (Phys. Rev. C 13, OSTI 7362589).", "The isomer shift is against CaSnO₃ or SnO₂, from the density at the nucleus by a straight line that is fitted to the measured shifts of 27 sites. How well it ranks similar crystals hasn't been tested.", "Spin–orbit coupling is left out, which can move the gradients at and beside Sn. In our tests it moved some heavy elements' by next to nothing, and Bi's in Bi₂Se₃ by over half.", "The gradients are those of the magnetic state, whose order, uneven filling of the orbitals or slight distortion can give a site a gradient or an asymmetry that the structure's symmetry forbids.", "The remaining notes are on the crystal's structure and ground state.", "In our tests on oxides, the gap in r²SCAN with a U missed measured ones by 0.5 eV on average, and was about as often too wide as too narrow.", "r²SCAN+U can choose the wrong magnetic order, or give one to a crystal that really has none.", "With a U, an order of the d orbitals can distort a crystal far more than it really does."], "caution": "The crystal's structure or ground state is in some doubt; see the notes after the results.", "structure": {"cell": {"a": 8.331, "b": 8.35, "c": 9.147, "alpha": 90.12, "beta": 117.02, "gamma": 119.92}, "sites": [["Co", "1a", 0, 0, 0], ["Ti", "1a", 0.3698, 0.1873, 0.5601], ["Ti", "1a", 0.3878, 0.6968, 0.0866], ["Ti", "1a", 0.9749, 0.4896, 0.4669], ["Sn", "1a", 0.6467, 0.3259, 0.9766], ["Sn", "1a", 0.7324, 0.87, 0.6053], ["P", "1a", 0.1746, 0.7998, 0.2734], ["P", "1a", 0.1873, 0.8794, 0.7771], ["P", "1a", 0.4623, 0.5872, 0.778], ["P", "1a", 0.4705, 0.381, 0.2724], ["P", "1a", 0.8912, 0.0955, 0.2726], ["P", "1a", 0.8964, 0.3138, 0.7783], ["O", "1a", 0.008, 0.868, 0.7981], ["O", "1a", 0.0713, 0.49, 0.9358], ["O", "1a", 0.0808, 0.6154, 0.325], ["O", "1a", 0.0813, 0.7326, 0.6107], ["O", "1a", 0.0841, 0.1131, 0.44], ["O", "1a", 0.2559, 0.5283, 0.6113], ["O", "1a", 0.3215, 0.0827, 0.7585], ["O", "1a", 0.3228, 0.1963, 0.1279], ["O", "1a", 0.3231, 0.975, 0.4404], ["O", "1a", 0.3304, 0.8066, 0.2239], ["O", "1a", 0.3451, 0.8608, 0.9344], ["O", "1a", 0.4175, 0.532, 0.2257], ["O", "1a", 0.4417, 0.5855, 0.9348], ["O", "1a", 0.4587, 0.35, 0.4376], ["O", "1a", 0.5119, 0.4337, 0.7585], ["O", "1a", 0.6518, 0.7867, 0.8002], ["O", "1a", 0.6733, 0.2439, 0.7587], ["O", "1a", 0.6916, 0.8917, 0.223], ["O", "1a", 0.7073, 0.47, 0.3258], ["O", "1a", 0.8536, 0.2423, 0.325], ["O", "1a", 0.8778, 0.3552, 0.6121], ["O", "1a", 0.9291, 0.1466, 0.7991], ["O", "1a", 0.9392, 0.1348, 0.1322], ["O", "1a", 0.994, 0.8068, 0.1322]], "relaxed_in": "r²SCAN+U (U = 2.3 eV on Co and 1.4 eV on Ti)", "starting_structure": "a calculated one from the Materials Project"}, "values": {"sites": {"Sn1": {"isomer_shift_mm_per_s": 3.94, "quadrupole_splitting_mm_per_s": 1.81, "Vzz_1e21_V_per_m2": -21.9, "asymmetry": 0.01, "Vzz_axis": "at 41° to its shortest bond (to O)", "contact_hyperfine_field_T": null}, "Sn2": {"isomer_shift_mm_per_s": 3.51, "quadrupole_splitting_mm_per_s": 1.99, "Vzz_1e21_V_per_m2": -24.0, "asymmetry": 0.04, "Vzz_axis": "at 46° to its shortest bond (to O)", "contact_hyperfine_field_T": null}}, "mean_isomer_shift_mm_per_s": 3.72}, "ground_state": {"method": "r²SCAN+U", "program": "dft", "energy_above_hull_meV_per_atom": 5, "magnetic_order": "ferromagnetic", "kind_of_order_is_decided_in_this_method": false}, "notes_on_the_results": {"notes": ["At Sn1 the calculation gives a contact hyperfine field of +0.5 T, counted as positive along the crystal's net spin moment.", "At Sn2 the calculation gives a contact hyperfine field of +0.1 T, counted as positive along the crystal's net spin moment.", "By Löwdin's projections, Sn1's valence shell holds 1.87 s and 1.04 p electrons, of which the p orbital along the axis of Vzz holds 0.49 electrons, and the two across it 0.27 each on average; Sn2's valence shell holds 1.81 s and 1.15 p electrons, of which the p orbital along the axis of Vzz holds 0.57 electrons, and the two across it 0.29 each on average. These counts move charge from anions to cations, so they compare only between sites with like neighbours, and to about 0.03 electron. In our tests such counts followed large changes of a gradient, but not always those of about 10%. In a few test crystals an s electron was worth about +3.6 mm/s of shift, and a p electron −0.4.", "The remaining notes are on the crystal's structure and ground state.", "The crystal's structure is within 0.1 Å of space group R3.", "The crystal's relaxation began in space group R3 with 36 atoms in the primitive cell, and didn't keep that symmetry.", "The magnetic order is undecided, since the lowest states are too close to rank with confidence. The spins lie 8.3 Å or more apart and hardly couple, so they would be paramagnetic at all but the lowest temperatures.", "The electrons with a U may settle in several states, and this is the lowest that a search found in this cell."]}, "run_times": {"this_property": ["r²SCAN single point, 3 runs (36 atoms, spin-polarised): from 86 s (3×3×3 k-mesh) to 3.7 min (100 k-points) on 16 vCPUs (AMD EPYC), summing to 8.7 min.", "r²SCAN single point with electric field gradients (36 atoms, 100 k-points, spin-polarised): 2.7 min on 16 vCPUs (AMD EPYC).", "Together these used 3.0 vCPU-hours."]}}